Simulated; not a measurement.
{"material": "amorphous Ta₀.₆Zn₀.₄O₁.₉ on InAs", "family": "amorphous insulators on silicon, germanium and other cubic channels", "design": {"channel": "InAs", "host": "Ta", "guest": "Zn", "share": 0.4, "nitrogen": 0}, "what": "one periodic stack of amorphous Ta₀.₆Zn₀.₄O₁.₉ and InAs(001), with two interfaces", "formula": "In48Ta34Zn23As40O120", "method": "A stack is periodic, with two abrupt interfaces on InAs(001), and has no native oxide, interlayer, hydrogen or fixed charge. Both of the channel's faces end in In. The insulator has just enough extra anions to take the electrons of the faces' cut bonds. The insulator was melted and quenched between the faces by the learned potential PET-MAD, with every mass set to 25 u, under restraints that keep the channel whole, its back bonds free of anions, the anions apart and the film unpolarised. Then r²SCAN relaxed it for up to about eight steps at one k-point, with the channel's inner planes held, and lined up the two sides by the potentials at their atoms. The insulator's edges are medians over 6 cells of the glass alone, which PET-MAD quenched and r²SCAN relaxed. They are from PBE0 with 1/ε∞ of exact exchange, in one snapshot of PET-MAD's zero-point and 300 K vibrations. The channel's edges are HSE06's at r²SCAN's lattice, with the valence edge raised as spin–orbit coupling raises r²SCAN's. The code is our DFT code, but for the channel's lattice and spin–orbit shift and the glass's ε∞, which are VASP's.", "check_against_measurements": {"summary": "This method failed its check, against internal photoemission from one group on 12 channels and photoemission from seven groups on silicon. Between channels, a change in the insulator's conduction edge over the channel's valence edge was 0.68 eV off (root mean square), where 0.5 was allowed and predicting no change gives 0.70. A change of insulator was 0.69 eV off for electrons, against 0.64, and 0.87 for holes, against 0.92. Without silica, both were about twice as far off as predicting no change. Against internal photoemission, the conduction edges of insulators other than silica lay 0.5 eV too low on silicon, on average, and 0.5 eV too high on germanium. Barriers for holes were 0.7 eV too high on average, and Al₂O₃'s and HfO₂'s on silicon 0.9 to 2.3 eV too high. Nine of the alloy channels weren't compared, SiGe among them. The channel's gap, which the barrier for electrons subtracts, is unchecked, as are the density, the permittivity and the bonds.", "properties": {}}, "caveats": ["The potential feels no long-range field, and it sets where the ions near the interface end up, and so the interface's dipole. Melting eight pairs again in r²SCAN moved their mean barriers by up to 0.7 eV, and the standard errors leave that out.", "A stack has a gap if r²SCAN gives it over 0.3 eV at its one k-point. The others are averaged in, and the mean is unsound if they are the majority.", "By our own rule, a cell is partly crystallised if its cations' strongest Bragg peak is over half a perfect crystal's. Glassy ones have 0.15 to 0.4 of it, and some lie between.", "The hybrid's gaps of these glasses can miss those of real films by about 2 eV either way. Silica's is 9.9 eV against a measured 8.9 (Afanas'ev and Stesmans, 2000)."], "this_stack": {"electron_barrier_ev": 2.649, "hole_barrier_ev": 2.824, "r2scan_gap_at_one_k_point_ev": 1.27}, "mean_of_all_stacks": {"electron_barrier_ev": 2.693, "hole_barrier_ev": 2.781, "percent_with_a_gap": 100.0}, "partly_crystallised": false, "strongest_bragg_peak_of_the_cations": 0.151, "mean_atom_of_the_channel_faces": {"bonds_to_insulator_anions": 2.562, "bonds_to_insulator_cations": 0.0, "bonds_along_the_face": 0.0, "share_with_under_four_bonds": 0.062}, "largest_force_left_ev_angstrom": 0.604, "quench_ps": 15.0, "structure_from_learned_potential": {"lattice_angstrom": [[12.219, 0.0, 0.0], [0.0, 12.219, 0.0], [0.0, 0.0, 33.844]], "sites_fractional": [["In", 0.9806, 0.9955, 0.4471], ["In", 0.324, 0.2718, 0.4699], ["In", 0.0384, 0.4999, 0.4597], ["In", 0.2502, 0.7552, 0.449], ["In", 0.4839, 0.9591, 0.451], ["In", 0.7342, 0.251, 0.4451], ["In", 0.4994, 0.5368, 0.4458], ["In", 0.7623, 0.7277, 0.4413], ["As", 0.1457, 0.3595, 0.4144], ["As", 0.3853, 0.126, 0.41], ["As", 0.1174, 0.877, 0.4056], ["As", 0.3695, 0.64, 0.3989], ["As", 0.6138, 0.3858, 0.4059], ["As", 0.8708, 0.1335, 0.4043], ["As", 0.6308, 0.8672, 0.4046], ["As", 0.8977, 0.6014, 0.407], ["In", 0.0111, 0.2589, 0.3627], ["In", 0.2523, 0.0068, 0.3635], ["In", 0.0002, 0.7479, 0.3606], ["In", 0.2445, 0.4937, 0.3625], ["In", 0.4955, 0.2463, 0.3607], ["In", 0.7486, 0.9999, 0.3601], ["In", 0.5046, 0.7552, 0.3574], ["In", 0.7525, 0.4989, 0.3608], ["As", 0.125, 0.125, 0.3159], ["As", 0.375, 0.375, 0.3159], ["As", 0.125, 0.625, 0.3159], ["As", 0.375, 0.875, 0.3159], ["As", 0.625, 0.125, 0.3159], ["As", 0.875, 0.375, 0.3159], ["As", 0.625, 0.625, 0.3159], ["As", 0.875, 0.875, 0.3159], ["In", 0.0, 0.0, 0.2708], ["In", 0.25, 0.25, 0.2708], ["In", 0.0, 0.5, 0.2708], ["In", 0.25, 0.75, 0.2708], ["In", 0.5, 0.0, 0.2708], ["In", 0.75, 0.25, 0.2708], ["In", 0.5, 0.5, 0.2708], ["In", 0.75, 0.75, 0.2708], ["As", 0.125, 0.375, 0.2256], ["As", 0.375, 0.125, 0.2256], ["As", 0.125, 0.875, 0.2256], ["As", 0.375, 0.625, 0.2256], ["As", 0.625, 0.375, 0.2256], ["As", 0.875, 0.125, 0.2256], ["As", 0.625, 0.875, 0.2256], ["As", 0.875, 0.625, 0.2256], ["In", 0.0, 0.25, 0.1805], ["In", 0.25, 0.0, 0.1805], ["In", 0.0, 0.75, 0.1805], ["In", 0.25, 0.5, 0.1805], ["In", 0.5, 0.25, 0.1805], ["In", 0.75, 0.0, 0.1805], ["In", 0.5, 0.75, 0.1805], ["In", 0.75, 0.5, 0.1805], ["As", 0.125, 0.125, 0.1354], ["As", 0.375, 0.375, 0.1354], ["As", 0.125, 0.625, 0.1354], ["As", 0.375, 0.875, 0.1354], ["As", 0.625, 0.125, 0.1354], ["As", 0.875, 0.375, 0.1354], ["As", 0.625, 0.625, 0.1354], ["As", 0.875, 0.875, 0.1354], ["In", 0.9937, 0.0035, 0.0913], ["In", 0.2541, 0.2482, 0.0908], ["In", 0.9975, 0.5023, 0.089], ["In", 0.2406, 0.7577, 0.0914], ["In", 0.4982, 0.0064, 0.0896], ["In", 0.7548, 0.2452, 0.09], ["In", 0.4971, 0.5027, 0.0926], ["In", 0.7508, 0.7528, 0.0889], ["As", 0.1351, 0.3826, 0.0477], ["As", 0.3917, 0.1473, 0.0443], ["As", 0.1138, 0.8801, 0.0455], ["As", 0.3698, 0.6291, 0.0515], ["As", 0.6358, 0.3928, 0.0467], ["As", 0.8732, 0.1202, 0.0426], ["As", 0.6294, 0.8841, 0.0465], ["As", 0.8827, 0.6354, 0.0386], ["In", 0.0315, 0.2328, 0.0079], ["In", 0.2633, 0.001, 0.0116], ["In", 0.0257, 0.7459, 0.99], ["In", 0.2466, 0.5252, 0.0004], ["In", 0.5082, 0.335, 0.9906], ["In", 0.7449, 0.0053, 0.9907], ["In", 0.4792, 0.7692, 0.009], ["In", 0.7172, 0.5467, 0.9983], ["Ta", 0.714, 0.6911, 0.7689], ["O", 0.1757, 0.4609, 0.8693], ["O", 0.834, 0.6221, 0.7426], ["O", 0.0068, 0.5233, 0.7851], ["Ta", 0.309, 0.4614, 0.8395], ["Ta", 0.0898, 0.404, 0.912], ["O", 0.7818, 0.5999, 0.9402], ["Ta", 0.5948, 0.0525, 0.8042], ["Zn", 0.8841, 0.592, 0.5381], ["O", 0.719, 0.8519, 0.544], ["O", 0.9871, 0.688, 0.8481], ["O", 0.2933, 0.0016, 0.6208], ["Zn", 0.1562, 0.5218, 0.768], ["O", 0.1253, 0.8569, 0.8547], ["Ta", 0.6637, 0.4772, 0.6014], ["O", 0.7508, 0.8534, 0.9589], ["Ta", 0.3786, 0.161, 0.8406], ["O", 0.4066, 0.9661, 0.5507], ["O", 0.8662, 0.1613, 0.8686], ["Ta", 0.8714, 0.2311, 0.9193], ["O", 0.9102, 0.9107, 0.8637], ["O", 0.7891, 0.7035, 0.505], ["O", 0.5883, 0.3589, 0.7804], ["O", 0.9671, 0.0529, 0.7022], ["Zn", 0.3028, 0.7713, 0.7208], ["Ta", 0.074, 0.3704, 0.5519], ["O", 0.4896, 0.2418, 0.9407], ["Ta", 0.2781, 0.5474, 0.5104], ["O", 0.6229, 0.9297, 0.8397], ["O", 0.8176, 0.5919, 0.6581], ["O", 0.1966, 0.8489, 0.5254], ["O", 0.8485, 0.3549, 0.8063], ["Ta", 0.4761, 0.0926, 0.945], ["O", 0.5346, 0.1732, 0.8413], ["O", 0.845, 0.0258, 0.5255], ["Zn", 0.6986, 0.0834, 0.5248], ["O", 0.0707, 0.4675, 0.5962], ["O", 0.7784, 0.7422, 0.8855], ["Zn", 0.5862, 0.4909, 0.8148], ["Ta", 0.5618, 0.3552, 0.7261], ["Zn", 0.1937, 0.263, 0.7826], ["Zn", 0.3112, 0.502, 0.7035], ["O", 0.1687, 0.6071, 0.4719], ["O", 0.995, 0.9093, 0.7719], ["O", 0.1359, 0.072, 0.5711], ["O", 0.3286, 0.9012, 0.4687], ["O", 0.89, 0.3984, 0.7272], ["O", 0.6009, 0.6686, 0.9757], ["O", 0.8563, 0.8822, 0.4661], ["O", 0.6729, 0.7431, 0.7132], ["O", 0.9824, 0.9026, 0.5548], ["Zn", 0.042, 0.3254, 0.7137], ["Zn", 0.2138, 0.001, 0.502], ["Zn", 0.9462, 0.9964, 0.6514], ["Ta", 0.8622, 0.8544, 0.5211], ["O", 0.9559, 0.1351, 0.7878], ["O", 0.5495, 0.0642, 0.4928], ["Ta", 0.9099, 0.642, 0.8934], ["Ta", 0.0986, 0.4994, 0.6523], ["Ta", 0.5359, 0.0789, 0.7174], ["Zn", 0.8467, 0.4309, 0.6712], ["O", 0.251, 0.62, 0.8128], ["O", 0.5823, 0.0499, 0.9795], ["O", 0.185, 0.0071, 0.7423], ["Ta", 0.239, 0.151, 0.6032], ["O", 0.438, 0.5359, 0.8143], ["O", 0.6174, 0.6323, 0.4738], ["Ta", 0.9431, 0.2448, 0.8282], ["O", 0.2117, 0.1854, 0.6549], ["O", 0.6362, 0.3978, 0.8592], ["O", 0.9751, 0.7684, 0.9276], ["Zn", 0.761, 0.8751, 0.8529], ["O", 0.4007, 0.6808, 0.9486], ["O", 0.51, 0.0302, 0.8979], ["O", 0.9329, 0.0728, 0.6043], ["O", 0.1474, 0.4754, 0.7106], ["Ta", 0.4704, 0.552, 0.9328], ["O", 0.1843, 0.6843, 0.9803], ["Ta", 0.0384, 0.8975, 0.8953], ["O", 0.2175, 0.6917, 0.9006], ["Ta", 0.7025, 0.4718, 0.901], ["O", 0.5863, 0.2201, 0.6986], ["Zn", 0.2818, 0.595, 0.597], ["Zn", 0.4037, 0.349, 0.5634], ["O", 0.7603, 0.5358, 0.5663], ["O", 0.5119, 0.807, 0.653], ["O", 0.5586, 0.6668, 0.5607], ["O", 0.0615, 0.0534, 0.9017], ["O", 0.088, 0.2727, 0.8239], ["O", 0.3542, 0.6784, 0.503], ["O", 0.6028, 0.4558, 0.9505], ["Ta", 0.6461, 0.844, 0.671], ["O", 0.0001, 0.5368, 0.9168], ["O", 0.4523, 0.274, 0.5138], ["O", 0.0006, 0.3819, 0.6627], ["O", 0.7189, 0.1348, 0.8049], ["O", 0.8222, 0.1133, 0.9488], ["Ta", 0.6275, 0.7328, 0.5197], ["O", 0.3083, 0.1262, 0.5055], ["O", 0.3419, 0.4921, 0.5594], ["O", 0.2488, 0.8183, 0.6752], ["Ta", 0.9845, 0.0785, 0.5532], ["O", 0.9835, 0.2945, 0.9528], ["O", 0.1199, 0.2095, 0.7359], ["O", 0.9656, 0.3317, 0.8816], ["O", 0.138, 0.1186, 0.9801], ["O", 0.1784, 0.403, 0.5121], ["Zn", 0.6613, 0.2741, 0.8231], ["Ta", 0.8972, 0.7148, 0.6363], ["Zn", 0.6089, 0.2902, 0.5332], ["O", 0.3658, 0.4578, 0.4758], ["O", 0.9761, 0.4736, 0.5179], ["O", 0.9426, 0.8432, 0.6581], ["Zn", 0.3161, 0.9837, 0.7751], ["O", 0.763, 0.3379, 0.9232], ["O", 0.1739, 0.6337, 0.5531], ["O", 0.5707, 0.8178, 0.9064], ["O", 0.0291, 0.6318, 0.6549], ["O", 0.5978, 0.9712, 0.7548], ["Ta", 0.1873, 0.1171, 0.9259], ["O", 0.4028, 0.4651, 0.9747], ["Ta", 0.2658, 0.7781, 0.9407], ["O", 0.2517, 0.411, 0.7894], ["Ta", 0.0905, 0.7672, 0.5506], ["Ta", 0.4516, 0.1048, 0.5364], ["O", 0.1512, 0.8898, 0.9403], ["O", 0.7267, 0.2372, 0.5033], ["Zn", 0.954, 0.821, 0.8138], ["O", 0.3912, 0.0525, 0.7079], ["O", 0.3909, 0.5012, 0.8907], ["Ta", 0.8691, 0.4851, 0.7716], ["O", 0.7856, 0.7906, 0.7999], ["O", 0.597, 0.5964, 0.8981], ["O", 0.2943, 0.1063, 0.8817], ["O", 0.2541, 0.5273, 0.6467], ["O", 0.0591, 0.0439, 0.4978], ["O", 0.3798, 0.1943, 0.584], ["O", 0.5628, 0.3914, 0.5732], ["O", 0.9358, 0.7001, 0.5828], ["O", 0.5109, 0.1501, 0.7664], ["O", 0.5845, 0.5761, 0.6356], ["Ta", 0.6836, 0.7423, 0.9318], ["O", 0.5889, 0.1423, 0.5612], ["O", 0.3517, 0.8725, 0.9024], ["Zn", 0.2384, 0.1185, 0.7044], ["O", 0.8208, 0.5264, 0.8708], ["O", 0.7398, 0.3862, 0.6338], ["O", 0.4332, 0.7641, 0.8382], ["O", 0.4248, 0.4002, 0.7132], ["O", 0.3496, 0.8624, 0.9865], ["O", 0.5559, 0.6867, 0.7767], ["O", 0.2968, 0.1436, 0.7946], ["O", 0.986, 0.7409, 0.5103], ["O", 0.3242, 0.0672, 0.9546], ["O", 0.1811, 0.2861, 0.5804], ["O", 0.6566, 0.4639, 0.711], ["O", 0.6332, 0.9939, 0.6792], ["O", 0.3433, 0.6271, 0.7384], ["O", 0.9897, 0.2388, 0.5453], ["O", 0.5319, 0.8317, 0.4979], ["Ta", 0.4015, 0.6841, 0.7908], ["Ta", 0.0323, 0.0426, 0.7505], ["Zn", 0.6747, 0.5962, 0.6826], ["O", 0.1713, 0.2601, 0.9138], ["Zn", 0.3767, 0.8317, 0.5223], ["Zn", 0.5039, 0.6971, 0.6119], ["O", 0.1681, 0.4468, 0.955], ["O", 0.7249, 0.5529, 0.7971], ["O", 0.7447, 0.7925, 0.6339], ["O", 0.4273, 0.9965, 0.8248], ["Ta", 0.2671, 0.853, 0.6239], ["O", 0.353, 0.7407, 0.5993], ["Ta", 0.4702, 0.8884, 0.8696], ["O", 0.3578, 0.315, 0.847], ["O", 0.1307, 0.8203, 0.6043], ["O", 0.3479, 0.8267, 0.77], ["Zn", 0.1573, 0.6951, 0.8496]]}, "structure_after_r2scan": {"lattice_angstrom": [[12.219, 0.0, 0.0], [0.0, 12.219, 0.0], [0.0, 0.0, 33.844]], "sites_fractional": [["In", 0.9848, 0.993, 0.4499], ["In", 0.3364, 0.2367, 0.473], ["In", 0.0335, 0.4749, 0.4574], ["In", 0.2362, 0.7411, 0.4594], ["In", 0.4873, 0.9232, 0.4592], ["In", 0.7308, 0.2448, 0.4468], ["In", 0.48, 0.5157, 0.4474], ["In", 0.782, 0.7457, 0.4339], ["As", 0.1455, 0.3422, 0.4119], ["As", 0.396, 0.1082, 0.4126], ["As", 0.1239, 0.8736, 0.4086], ["As", 0.3584, 0.6363, 0.403], ["As", 0.6115, 0.3798, 0.4063], ["As", 0.8714, 0.1299, 0.4064], ["As", 0.626, 0.863, 0.4041], ["As", 0.9035, 0.5973, 0.4043], ["In", 0.0059, 0.2559, 0.3619], ["In", 0.2519, 0.004, 0.3645], ["In", 0.0052, 0.7504, 0.3608], ["In", 0.2403, 0.4899, 0.3635], ["In", 0.4938, 0.2424, 0.3617], ["In", 0.7477, 0.0009, 0.3609], ["In", 0.4949, 0.7447, 0.3589], ["In", 0.7502, 0.4978, 0.3615], ["As", 0.125, 0.125, 0.3159], ["As", 0.375, 0.375, 0.3159], ["As", 0.125, 0.625, 0.3159], ["As", 0.375, 0.875, 0.3159], ["As", 0.625, 0.125, 0.3159], ["As", 0.875, 0.375, 0.3159], ["As", 0.625, 0.625, 0.3159], ["As", 0.875, 0.875, 0.3159], ["In", 0.0, 0.0, 0.2708], ["In", 0.25, 0.25, 0.2708], ["In", 0.0, 0.5, 0.2708], ["In", 0.25, 0.75, 0.2708], ["In", 0.5, 0.0, 0.2708], ["In", 0.75, 0.25, 0.2708], ["In", 0.5, 0.5, 0.2708], ["In", 0.75, 0.75, 0.2708], ["As", 0.125, 0.375, 0.2256], ["As", 0.375, 0.125, 0.2256], ["As", 0.125, 0.875, 0.2256], ["As", 0.375, 0.625, 0.2256], ["As", 0.625, 0.375, 0.2256], ["As", 0.875, 0.125, 0.2256], ["As", 0.625, 0.875, 0.2256], ["As", 0.875, 0.625, 0.2256], ["In", 0.0, 0.25, 0.1805], ["In", 0.25, 0.0, 0.1805], ["In", 0.0, 0.75, 0.1805], ["In", 0.25, 0.5, 0.1805], ["In", 0.5, 0.25, 0.1805], ["In", 0.75, 0.0, 0.1805], ["In", 0.5, 0.75, 0.1805], ["In", 0.75, 0.5, 0.1805], ["As", 0.125, 0.125, 0.1354], ["As", 0.375, 0.375, 0.1354], ["As", 0.125, 0.625, 0.1354], ["As", 0.375, 0.875, 0.1354], ["As", 0.625, 0.125, 0.1354], ["As", 0.875, 0.375, 0.1354], ["As", 0.625, 0.625, 0.1354], ["As", 0.875, 0.875, 0.1354], ["In", 0.9911, 0.0055, 0.09], ["In", 0.2525, 0.2498, 0.0901], ["In", 0.9971, 0.5016, 0.0884], ["In", 0.24, 0.7577, 0.0908], ["In", 0.498, 0.0071, 0.0889], ["In", 0.7534, 0.2464, 0.0892], ["In", 0.4984, 0.5016, 0.0918], ["In", 0.7494, 0.7544, 0.0881], ["As", 0.1307, 0.3801, 0.0454], ["As", 0.3904, 0.1478, 0.0431], ["As", 0.1093, 0.8774, 0.0451], ["As", 0.3686, 0.6273, 0.0511], ["As", 0.6347, 0.3914, 0.045], ["As", 0.8665, 0.1194, 0.0403], ["As", 0.6268, 0.8848, 0.0445], ["As", 0.8788, 0.6329, 0.038], ["In", 0.0248, 0.2298, 0.0047], ["In", 0.2584, 0.0001, 0.012], ["In", 0.0194, 0.7424, 0.9896], ["In", 0.2433, 0.5259, 0.9996], ["In", 0.5022, 0.3336, 0.9897], ["In", 0.7391, 0.0027, 0.987], ["In", 0.4761, 0.7669, 0.0075], ["In", 0.7142, 0.5448, 0.996], ["Ta", 0.6931, 0.6852, 0.7651], ["O", 0.1696, 0.435, 0.8685], ["O", 0.7878, 0.6013, 0.7312], ["O", 0.9646, 0.5126, 0.7721], ["Ta", 0.3035, 0.4482, 0.8391], ["Ta", 0.0883, 0.3861, 0.9139], ["O", 0.7793, 0.5984, 0.9389], ["Ta", 0.5918, 0.0446, 0.7969], ["Zn", 0.8812, 0.571, 0.5292], ["O", 0.7285, 0.8017, 0.5508], ["O", 0.983, 0.6761, 0.8475], ["O", 0.2732, 0.006, 0.631], ["Zn", 0.1006, 0.4465, 0.7679], ["O", 0.1197, 0.8523, 0.8526], ["Ta", 0.6543, 0.4867, 0.5933], ["O", 0.7529, 0.8499, 0.9567], ["Ta", 0.3771, 0.145, 0.8431], ["O", 0.3926, 0.9398, 0.5695], ["O", 0.8046, 0.2001, 0.8627], ["Ta", 0.8577, 0.2309, 0.9152], ["O", 0.901, 0.8992, 0.86], ["O", 0.7781, 0.6971, 0.4924], ["O", 0.6154, 0.3383, 0.7799], ["O", 0.969, 0.0438, 0.7062], ["Zn", 0.3065, 0.745, 0.7148], ["Ta", 0.0528, 0.3534, 0.5541], ["O", 0.4826, 0.2371, 0.9403], ["Ta", 0.2668, 0.5144, 0.5111], ["O", 0.614, 0.9254, 0.8361], ["O", 0.8204, 0.5707, 0.6532], ["O", 0.1586, 0.816, 0.5125], ["O", 0.8352, 0.3351, 0.7998], ["Ta", 0.4651, 0.0887, 0.9407], ["O", 0.5333, 0.1625, 0.8317], ["O", 0.8311, 0.0033, 0.5306], ["Zn", 0.6864, 0.0629, 0.5289], ["O", 0.0396, 0.4547, 0.5966], ["O", 0.7743, 0.7341, 0.8834], ["Zn", 0.5804, 0.4646, 0.8119], ["Ta", 0.5493, 0.3203, 0.7288], ["Zn", 0.1988, 0.249, 0.7827], ["Zn", 0.3005, 0.4593, 0.7202], ["O", 0.1578, 0.5821, 0.4737], ["O", 0.9974, 0.8886, 0.7716], ["O", 0.1247, 0.0628, 0.5765], ["O", 0.3382, 0.8723, 0.4817], ["O", 0.833, 0.3814, 0.7175], ["O", 0.6006, 0.6704, 0.9747], ["O", 0.8659, 0.8744, 0.467], ["O", 0.6514, 0.7505, 0.7121], ["O", 0.9798, 0.8856, 0.5546], ["Zn", 0.0656, 0.2704, 0.7009], ["Zn", 0.2063, 0.9728, 0.5061], ["Zn", 0.9413, 0.9725, 0.6573], ["Ta", 0.854, 0.8354, 0.5227], ["O", 0.9763, 0.1077, 0.7972], ["O", 0.5371, 0.0235, 0.5048], ["Ta", 0.9036, 0.6289, 0.8923], ["Ta", 0.0951, 0.4758, 0.6525], ["Ta", 0.5387, 0.0715, 0.7076], ["Zn", 0.8453, 0.4022, 0.6605], ["O", 0.2567, 0.6079, 0.8207], ["O", 0.5756, 0.0316, 0.9701], ["O", 0.1906, 0.9816, 0.7428], ["Ta", 0.2196, 0.1468, 0.6092], ["O", 0.4347, 0.5148, 0.8117], ["O", 0.6022, 0.5763, 0.4814], ["Ta", 0.9373, 0.2388, 0.8235], ["O", 0.1835, 0.1875, 0.6609], ["O", 0.6266, 0.385, 0.8604], ["O", 0.9743, 0.76, 0.9257], ["Zn", 0.7509, 0.8619, 0.8478], ["O", 0.3957, 0.6796, 0.9484], ["O", 0.4769, 0.0447, 0.8886], ["O", 0.9241, 0.0437, 0.6089], ["O", 0.1462, 0.4303, 0.7087], ["Ta", 0.462, 0.5501, 0.9312], ["O", 0.1795, 0.6861, 0.9806], ["Ta", 0.0268, 0.8895, 0.8919], ["O", 0.2077, 0.6906, 0.9021], ["Ta", 0.6915, 0.4679, 0.8992], ["O", 0.5838, 0.2126, 0.6883], ["Zn", 0.2826, 0.5869, 0.5963], ["Zn", 0.3985, 0.3307, 0.5677], ["O", 0.7455, 0.5552, 0.5542], ["O", 0.5171, 0.8168, 0.6399], ["O", 0.5544, 0.618, 0.5633], ["O", 0.0394, 0.0463, 0.9007], ["O", 0.0593, 0.3092, 0.805], ["O", 0.348, 0.6431, 0.5016], ["O", 0.5935, 0.4546, 0.9495], ["Ta", 0.6475, 0.8363, 0.6663], ["O", 0.9893, 0.5146, 0.9123], ["O", 0.4473, 0.2429, 0.5204], ["O", 0.9963, 0.3519, 0.662], ["O", 0.7247, 0.1039, 0.7954], ["O", 0.8134, 0.1119, 0.9443], ["Ta", 0.635, 0.6786, 0.5212], ["O", 0.3081, 0.0928, 0.5117], ["O", 0.3309, 0.469, 0.5604], ["O", 0.2964, 0.793, 0.6645], ["Ta", 0.9739, 0.0571, 0.5577], ["O", 0.9745, 0.2966, 0.9497], ["O", 0.1258, 0.18, 0.7388], ["O", 0.9829, 0.2809, 0.8774], ["O", 0.1255, 0.1047, 0.9808], ["O", 0.1605, 0.3839, 0.5147], ["Zn", 0.6786, 0.2515, 0.8253], ["Ta", 0.9097, 0.6993, 0.6454], ["Zn", 0.603, 0.2688, 0.5382], ["O", 0.3531, 0.4212, 0.4763], ["O", 0.9597, 0.4436, 0.5142], ["O", 0.9512, 0.824, 0.672], ["Zn", 0.3078, 0.9532, 0.779], ["O", 0.7642, 0.347, 0.9264], ["O", 0.1694, 0.6162, 0.5537], ["O", 0.572, 0.8238, 0.9041], ["O", 0.0329, 0.6067, 0.6663], ["O", 0.5728, 0.9611, 0.7491], ["Ta", 0.1735, 0.0955, 0.9256], ["O", 0.3965, 0.4632, 0.9737], ["Ta", 0.2612, 0.7804, 0.9401], ["O", 0.2445, 0.4052, 0.7875], ["Ta", 0.0867, 0.7478, 0.5554], ["Ta", 0.44, 0.0776, 0.5464], ["O", 0.1521, 0.8991, 0.936], ["O", 0.7086, 0.2105, 0.5038], ["Zn", 0.9427, 0.7991, 0.8108], ["O", 0.3945, 0.0512, 0.6979], ["O", 0.3809, 0.4988, 0.8897], ["Ta", 0.8272, 0.4624, 0.7623], ["O", 0.7784, 0.7772, 0.7959], ["O", 0.5897, 0.5957, 0.8974], ["O", 0.2687, 0.0927, 0.8789], ["O", 0.2414, 0.505, 0.6412], ["O", 0.0555, 0.0361, 0.5027], ["O", 0.3645, 0.179, 0.5895], ["O", 0.556, 0.3844, 0.5718], ["O", 0.9721, 0.6995, 0.5964], ["O", 0.5266, 0.1554, 0.7558], ["O", 0.5909, 0.5675, 0.6362], ["Ta", 0.681, 0.7417, 0.9298], ["O", 0.5782, 0.1234, 0.5678], ["O", 0.3547, 0.8646, 0.9024], ["Zn", 0.2437, 0.0955, 0.7041], ["O", 0.8096, 0.5204, 0.8682], ["O", 0.7448, 0.3902, 0.6182], ["O", 0.4284, 0.7563, 0.8368], ["O", 0.4021, 0.3453, 0.7255], ["O", 0.3431, 0.8601, 0.9869], ["O", 0.5418, 0.6792, 0.7764], ["O", 0.2988, 0.1364, 0.7965], ["O", 0.9604, 0.7066, 0.5216], ["O", 0.3167, 0.0624, 0.9541], ["O", 0.1637, 0.2785, 0.5842], ["O", 0.6067, 0.4489, 0.7101], ["O", 0.6473, 0.9862, 0.6752], ["O", 0.3384, 0.6039, 0.7389], ["O", 0.9721, 0.2192, 0.5506], ["O", 0.5406, 0.7897, 0.5045], ["Ta", 0.3876, 0.6639, 0.7907], ["Ta", 0.0396, 0.023, 0.7531], ["Zn", 0.6863, 0.558, 0.6834], ["O", 0.1675, 0.2441, 0.9191], ["Zn", 0.3945, 0.783, 0.5304], ["Zn", 0.5031, 0.6823, 0.6114], ["O", 0.1662, 0.4451, 0.9534], ["O", 0.7091, 0.5465, 0.7942], ["O", 0.7629, 0.7828, 0.6371], ["O", 0.4137, 0.9812, 0.8212], ["Ta", 0.3057, 0.861, 0.6165], ["O", 0.3634, 0.7254, 0.5864], ["Ta", 0.4659, 0.8799, 0.8655], ["O", 0.3551, 0.3008, 0.8478], ["O", 0.1691, 0.826, 0.5963], ["O", 0.3291, 0.7987, 0.7674], ["Zn", 0.1526, 0.6914, 0.85]]}, "definitions": "The barrier for holes is the channel's valence edge less the insulator's, and that for electrons is the insulator's conduction edge less the channel's. By our own rule, the glass's valence edge passes over one filled level for every 20 anions, which in oxides usually puts it 0.2 to 0.7 eV under the highest, and with nitrogen can put it further. Its conduction edge passes over up to as many empty levels that are spread over fewer than ten atoms.", "run_times": ["r²SCAN and HSE06 on the channel's crystal in our DFT code (8 atoms): 52 s on 16 vCPUs (AMD EPYC).", "melt, quench and vibrations of the glass with PET-MAD, 6 runs (107 atoms): 2,468 to 2,674 s each on 4 vCPUs (AMD EPYC).", "r²SCAN relaxation of the glass in our DFT code, 6 runs (107 atoms): 416 to 2,277 s each on 16 vCPUs (AMD EPYC, Intel Xeon).", "levels of the glass in our DFT code, once with HSE06 and twice with dielectric-dependent PBE0, 6 runs (107 atoms): 409 to 850 s each on 16 vCPUs (Intel Xeon).", "melt and quench of the insulator on the channel with PET-MAD, 10 runs (265 atoms): 716 to 1,541 s each on 16 vCPUs (AMD EPYC, Intel Xeon).", "r²SCAN relaxation of the stack in our DFT code, 10 runs (265 atoms): 433 to 1,535 s each on 16 vCPUs (AMD EPYC, Intel Xeon)."]}